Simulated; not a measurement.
{"material": "Ti₃Cu₄ on ZnTe(001)", "family": "metallic compounds on III–V and II–VI semiconductors", "design": {"semiconductor": "ZnTe", "face": "(001)", "contact": "Ti3Cu4"}, "name": "Ti₃Cu₄ on ZnTe(001)", "semiconductor": "ZnTe", "semiconductor_face": "(001)", "contact": "Ti3Cu4", "contact_structure": "relaxed from COD 1525233", "contact_space_group": "I4/mmm", "spin": "none, so any magnetic order is left out", "terminating_element": null, "segregated_element": null, "method": "Periodic cells of alternating semiconductor and contact, each with two interfaces and its own orientation of the contact, which takes the strain. The learned potential PET-MAD chose each cell's endings and arrangement. Our DFT code then relaxed all but the semiconductor's middle in r²SCAN (PAW, 480 eV). A barrier joins r²SCAN's Fermi level to the bulk's HSE06 band edges through the electrostatic potential in that middle, with spin–orbit coupling in the valence edge. It and the interface energy are means of the cell's two interfaces. The interface energy is against the bulk semiconductor and the strained contact, whose strain energy is the learned potential's, at the chemical potentials given, which are in the middle of any range that is left free, and against the pure element for any added atoms. That with no reservoir has each cell at the potentials that favour it least, of those that the two crystals allow. A relaxation has settled once its forces are under 0.12 eV/Å and the next step promises under 0.03 eV, or once they are under 0.35 eV/Å and two steps have gained under 0.03 eV.", "check_against_measurements": {"summary": "This method failed its comparison with measurements on such contacts. Against 47 published barriers of cleanly laid contacts on III–V crystals, nearly all pure metals and two on an antimony-covered face, it was 0.30 eV off (root mean square), and 0.19 eV too low on average. The difference between two contacts on one crystal was 0.22 eV off, which is worse than the 0.17 eV of predicting none, though the difference between two semiconductors under one metal did beat that. These compounds, the ordered alloys and interface energies are unchecked. So these values are this method's, and aren't known to be a real contact's.", "properties": {}}, "notes": ["every interface is clean and at 0 K; the search lets the outer 3 to 4 Å of each crystal mix, which for a reactive metal can take up most or all of the contact, as that may be only 11 Å thick", "the search is short and can miss the lowest arrangement, and the barriers have no image lowering or band bending", "the k-mesh is shifted to leave out the zone's centre, so states at a band's very edge aren't sampled; a negative barrier means that the Fermi level lies in the band, and its size is rough", "VASP supplied the band edges' small steps from the k-mesh to the true extrema, and the spin–orbit shift", "the comparison with measurements above has no II–VI crystal; in a separate one, electron barriers on ZnS, ZnTe and CdTe were nearly 0.4 eV too low"], "caution": "Some of these results are doubtful; see the notes after them.", "electron_barrier_eV": 0.92, "hole_barrier_eV": 1.04, "hse06_band_gap_eV": 1.96, "interface_energy_J_per_m2": 0.31, "interface_energy_with_no_reservoir_J_per_m2": 0.91, "values_are": "means over the cells", "cells_without_a_result": 0, "barrier_standard_error_eV": 0.32, "barrier_standard_error_is": "from the difference between a cell's two interfaces", "chemical_potentials_against_the_elements_eV": {"Zn": -0.57, "Te": -0.57, "Ti": -0.16, "Cu": -0.12}, "cells": [{"contact_face": "(001)", "contact_strains_percent": [-1.9, -1.9], "area_angstrom2": 37.4, "formula": "Cu16Te16Ti20Zn14", "electron_barrier_eV": 0.89, "hole_barrier_eV": 1.07, "interface_energy_J_per_m2": 0.24, "rough_electron_barriers_at_the_semiconductors_upper_and_lower_faces_from_the_field_in_its_middle_eV": [1.47, 0.3], "k_mesh": [4, 4, 1], "largest_force_eV_per_angstrom": 0.065, "relaxation_settled": true, "thickest_mixed_layer_angstrom": 0.0, "contact_atoms": 36, "contact_atoms_over_3.6_angstrom_from_the_semiconductors": 28, "structure_from_the_learned_potential": {"lattice_angstrom": [[4.324, 4.324, 0.0], [-4.324, 4.324, 0.0], [-2.018, 2.168, 37.199]], "species": ["Cu", "Cu", "Cu", "Cu", "Ti", "Ti", "Ti", "Ti", "Ti", "Ti", "Ti", "Ti", "Te", "Te", "Zn", "Zn", "Te", "Te", "Zn", "Zn", "Te", "Te", "Zn", "Zn", "Te", "Te", "Zn", "Zn", "Te", "Te", "Zn", "Zn", "Te", "Te", "Zn", "Zn", "Te", "Te", "Zn", "Te", "Te", "Zn", "Ti", "Ti", "Ti", "Ti", "Ti", "Ti", "Ti", "Ti", "Cu", "Cu", "Cu", "Cu", "Cu", "Cu", "Cu", "Cu", "Ti", "Ti", "Ti", "Ti", "Cu", "Cu", "Cu", "Cu"], "cartesian_positions_angstrom": [[2.172, 2.163, -15.347], [-2.152, 2.162, -15.347], [0.012, 4.325, -15.344], [0.011, 0.001, -15.344], [-2.151, 4.323, -13.916], [2.172, 4.323, -13.916], [0.01, 6.486, -13.825], [0.01, 2.162, -13.825], [-4.315, 4.324, -12.087], [0.009, 4.324, -12.087], [-2.153, 2.163, -12.066], [-2.153, 6.486, -12.066], [2.167, 4.323, -10.037], [-2.156, 4.323, -10.037], [0.005, 4.324, -8.374], [-4.319, 4.324, -8.374], [0.001, 2.163, -6.903], [0.001, 6.487, -6.903], [2.162, 6.486, -5.35], [2.162, 2.162, -5.35], [-2.162, 4.324, -3.822], [2.162, 4.324, -3.822], [4.324, 4.324, -2.293], [0.0, 4.324, -2.293], [0.0, 2.162, -0.764], [0.0, 6.486, -0.764], [2.162, 6.486, 0.764], [2.162, 2.162, 0.764], [-2.162, 4.324, 2.293], [2.162, 4.324, 2.293], [4.324, 4.324, 3.822], [0.0, 4.324, 3.822], [0.0, 2.162, 5.35], [0.0, 6.486, 5.35], [2.169, 6.553, 6.883], [2.17, 2.089, 6.88], [-2.454, 4.322, 8.425], [2.309, 4.32, 8.413], [-0.092, 4.318, 9.262], [0.14, 6.449, 11.201], [0.14, 2.197, 11.203], [2.414, 4.326, 11.188], [0.143, 4.326, 13.147], [-2.011, 6.484, 13.147], [-2.011, 2.169, 13.149], [-4.151, 4.324, 13.17], [-2.005, 4.325, 14.949], [2.316, 4.326, 14.973], [0.153, 2.166, 15.024], [0.15, 6.487, 15.025], [-4.168, 4.329, 16.461], [0.156, 4.328, 16.463], [-2.008, 6.489, 16.464], [-2.007, 2.164, 16.464], [0.154, 2.167, 17.739], [-2.007, 4.328, 17.727], [2.316, 4.328, 17.725], [0.154, 6.492, 17.738], [-2.009, 2.168, 19.162], [-4.17, 4.33, 19.159], [0.153, 4.33, 19.16], [-2.009, 6.491, 19.162], [0.155, 2.167, 20.573], [-2.008, 4.33, 20.591], [2.316, 4.33, 20.59], [0.155, 6.491, 20.572]]}, "structure_relaxed_in_r2scan": {"lattice_angstrom": [[4.324, 4.324, 0.0], [-4.324, 4.324, 0.0], [-2.017, 2.163, 37.088]], "species": ["Cu", "Cu", "Cu", "Cu", "Ti", "Ti", "Ti", "Ti", "Ti", "Ti", "Ti", "Ti", "Te", "Te", "Zn", "Zn", "Te", "Te", "Zn", "Zn", "Te", "Te", "Zn", "Zn", "Te", "Te", "Zn", "Zn", "Te", "Te", "Zn", "Zn", "Te", "Te", "Zn", "Zn", "Te", "Te", "Zn", "Te", "Te", "Zn", "Ti", "Ti", "Ti", "Ti", "Ti", "Ti", "Ti", "Ti", "Cu", "Cu", "Cu", "Cu", "Cu", "Cu", "Cu", "Cu", "Ti", "Ti", "Ti", "Ti", "Cu", "Cu", "Cu", "Cu"], "cartesian_positions_angstrom": [[2.172, 2.163, -15.31], [-2.153, 2.163, -15.31], [0.009, 4.325, -15.311], [0.009, 0.0, -15.311], [-2.153, 4.325, -13.877], [2.171, 4.324, -13.877], [0.009, 6.486, -13.834], [0.009, 2.162, -13.834], [-4.315, 4.325, -12.093], [0.008, 4.324, -12.093], [-2.153, 2.163, -12.06], [-2.154, 6.486, -12.06], [2.168, 4.324, -10.024], [-2.156, 4.324, -10.024], [0.006, 4.325, -8.389], [-4.318, 4.325, -8.389], [0.001, 2.163, -6.897], [0.001, 6.486, -6.897], [2.162, 6.486, -5.35], [2.162, 2.162, -5.35], [-2.162, 4.324, -3.822], [2.162, 4.324, -3.822], [4.324, 4.324, -2.293], [0.0, 4.324, -2.293], [0.0, 2.162, -0.764], [0.0, 6.486, -0.764], [2.162, 6.486, 0.764], [2.162, 2.162, 0.764], [-2.162, 4.324, 2.293], [2.162, 4.324, 2.293], [4.324, 4.324, 3.822], [0.0, 4.324, 3.822], [0.0, 2.162, 5.35], [0.0, 6.486, 5.35], [2.172, 6.546, 6.906], [2.172, 2.1, 6.906], [-2.456, 4.324, 8.418], [2.303, 4.324, 8.459], [-0.109, 4.321, 9.269], [0.142, 6.438, 11.208], [0.142, 2.207, 11.21], [2.381, 4.322, 11.286], [0.108, 4.324, 13.2], [-2.01, 6.445, 13.191], [-2.011, 2.203, 13.189], [-4.121, 4.323, 13.187], [-2.01, 4.324, 15.011], [2.32, 4.324, 14.975], [0.154, 2.163, 15.012], [0.155, 6.485, 15.012], [-4.177, 4.325, 16.452], [0.165, 4.325, 16.45], [-2.008, 6.496, 16.451], [-2.008, 2.154, 16.452], [0.154, 2.163, 17.718], [-2.006, 4.325, 17.716], [2.318, 4.325, 17.716], [0.154, 6.488, 17.718], [-2.008, 2.165, 19.119], [-4.167, 4.325, 19.117], [0.153, 4.325, 19.116], [-2.008, 6.486, 19.119], [0.154, 2.164, 20.514], [-2.007, 4.326, 20.52], [2.316, 4.325, 20.518], [0.154, 6.487, 20.514]]}}, {"contact_face": "(001)", "contact_strains_percent": [-1.9, -1.9], "area_angstrom2": 93.5, "formula": "Cu40Te43Ti50Zn35", "electron_barrier_eV": 0.95, "hole_barrier_eV": 1.01, "interface_energy_J_per_m2": 0.39, "rough_electron_barriers_at_the_semiconductors_upper_and_lower_faces_from_the_field_in_its_middle_eV": [1.23, 0.67], "k_mesh": [4, 4, 1], "largest_force_eV_per_angstrom": 0.083, "relaxation_settled": true, "thickest_mixed_layer_angstrom": 0.0, "contact_atoms": 90, "contact_atoms_over_3.6_angstrom_from_the_semiconductors": 65, "structure_from_the_learned_potential": {"lattice_angstrom": [[4.324, 8.647, 0.0], [-8.647, 4.324, 0.0], [2.138, 2.636, 38.331]], "species": ["Cu", "Cu", "Cu", "Cu", "Cu", "Cu", "Cu", "Cu", "Cu", "Cu", "Ti", "Ti", "Ti", "Ti", "Ti", "Ti", "Ti", "Ti", "Ti", "Ti", "Ti", "Ti", "Ti", "Ti", "Ti", "Ti", "Ti", "Ti", "Ti", "Ti", "Te", "Te", "Te", "Te", "Te", "Te", "Te", "Zn", "Zn", "Zn", "Zn", "Zn", "Te", "Te", "Te", "Te", "Te", "Zn", "Zn", "Zn", "Zn", "Zn", "Te", "Te", "Te", "Te", "Te", "Zn", "Zn", "Zn", "Zn", "Zn", "Te", "Te", "Te", "Te", "Te", "Zn", "Zn", "Zn", "Zn", "Zn", "Te", "Te", "Te", "Te", "Te", "Zn", "Zn", "Zn", "Zn", "Zn", "Te", "Te", "Te", "Te", "Te", "Zn", "Zn", "Zn", "Zn", "Zn", "Te", "Te", "Te", "Te", "Te", "Zn", "Zn", "Zn", "Zn", "Te", "Te", "Te", "Te", "Te", "Te", "Zn", "Ti", "Ti", "Ti", "Ti", "Ti", "Ti", "Ti", "Ti", "Ti", "Ti", "Ti", "Ti", "Ti", "Ti", "Ti", "Ti", "Ti", "Ti", "Ti", "Ti", "Cu", "Cu", "Cu", "Cu", "Cu", "Cu", "Cu", "Cu", "Cu", "Cu", "Cu", "Cu", "Cu", "Cu", "Cu", "Cu", "Cu", "Cu", "Cu", "Cu", "Ti", "Ti", "Ti", "Ti", "Ti", "Ti", "Ti", "Ti", "Ti", "Ti", "Cu", "Cu", "Cu", "Cu", "Cu", "Cu", "Cu", "Cu", "Cu", "Cu"], "cartesian_positions_angstrom": [[-0.25, 10.346, -15.867], [-0.635, 7.368, -15.833], [-1.499, 1.286, -15.822], [-1.091, 4.34, -15.826], [2.426, 6.948, -15.778], [-3.31, 10.813, -15.763], [-4.19, 4.797, -15.767], [-7.13, 5.211, -15.718], [-6.647, 8.237, -15.7], [-3.76, 7.844, -15.711], [-2.858, 2.983, -14.473], [0.65, 5.645, -14.391], [-2.385, 6.065, -14.387], [-1.915, 9.107, -14.378], [0.174, 2.59, -14.304], [-5.87, 3.44, -14.321], [1.08, 8.658, -14.309], [-4.58, 12.542, -14.216], [-5.424, 6.536, -14.16], [-4.968, 9.599, -14.112], [-1.202, 4.31, -12.655], [-4.061, 4.645, -12.662], [-0.668, 7.277, -12.554], [-3.453, 7.82, -12.536], [1.745, 3.952, -12.472], [-7.245, 5.134, -12.475], [-1.609, 1.38, -12.459], [-0.182, 10.33, -12.486], [2.214, 7.109, -12.344], [-2.998, 10.902, -12.361], [-5.32, 6.462, -11.1], [-4.935, 9.681, -10.979], [0.248, 5.378, -10.612], [-2.891, 3.324, -10.575], [-1.687, 8.769, -10.357], [2.294, 8.581, -9.961], [-6.844, 3.761, -9.962], [-4.566, 4.148, -8.565], [-3.912, 8.691, -8.546], [0.174, 8.702, -8.448], [4.248, 8.574, -8.293], [-0.026, 4.449, -8.197], [-0.005, 10.791, -6.861], [-4.296, 6.441, -7.11], [-4.321, 10.722, -6.841], [0.002, 2.191, -6.932], [-0.003, 6.621, -6.811], [2.162, 6.486, -5.35], [-2.162, 2.162, -5.35], [-2.162, 6.486, -5.35], [-2.162, 10.809, -5.35], [-6.486, 6.486, -5.35], [2.162, 8.647, -3.822], [-2.162, 4.324, -3.822], [-2.162, 8.647, -3.822], [-6.486, 4.324, -3.822], [-6.486, 8.647, -3.822], [-4.324, 8.647, -2.293], [0.0, 0.0, -2.293], [0.0, 4.324, -2.293], [0.0, 8.647, -2.293], [-4.324, 4.324, -2.293], [-4.324, 10.809, -0.764], [0.0, 2.162, -0.764], [0.0, 6.486, -0.764], [0.0, 10.809, -0.764], [-4.324, 6.486, -0.764], [-2.162, 6.486, 0.764], [-2.162, 10.809, 0.764], [-6.486, 6.486, 0.764], [2.162, 6.486, 0.764], [-2.162, 2.162, 0.764], [-2.162, 8.647, 2.293], [-6.486, 4.324, 2.293], [-6.486, 8.647, 2.293], [2.162, 8.647, 2.293], [-2.162, 4.324, 2.293], [0.0, 4.324, 3.822], [0.0, 8.647, 3.822], [-4.324, 4.324, 3.822], [-4.324, 8.647, 3.822], [-8.647, 4.324, 3.822], [0.0, 6.486, 5.35], [0.0, 10.809, 5.35], [-4.324, 6.486, 5.35], [-4.324, 10.809, 5.35], [0.0, 2.162, 5.35], [-6.479, 6.6, 6.92], [2.151, 6.355, 6.828], [-2.164, 2.2, 6.793], [-2.147, 6.577, 6.915], [-2.161, 10.69, 6.908], [2.042, 8.635, 8.208], [-6.283, 8.703, 8.504], [-2.316, 8.637, 8.524], [-2.11, 4.287, 8.4], [-6.47, 4.316, 8.448], [4.193, 8.604, 9.59], [0.136, 4.276, 9.792], [-0.067, 8.671, 9.796], [-4.256, 4.177, 9.889], [-0.13, 6.443, 11.423], [0.125, 10.725, 11.527], [-7.337, 6.825, 11.724], [-3.788, 5.785, 11.987], [3.115, 8.387, 12.01], [-3.299, 9.244, 12.339], [2.346, 5.316, 12.377], [-1.869, 7.195, 13.664], [-5.181, 7.623, 13.709], [-1.405, 10.489, 13.887], [1.554, 9.974, 13.91], [1.084, 7.078, 13.904], [0.448, 3.993, 13.925], [-5.51, 4.728, 13.929], [-2.491, 4.251, 13.948], [0.246, 1.056, 13.98], [-4.506, 11.079, 13.958], [-3.281, 9.052, 15.418], [2.356, 5.236, 15.537], [-0.266, 8.674, 15.639], [-3.74, 6.083, 15.663], [-0.732, 5.711, 15.696], [-1.123, 2.666, 15.755], [-2.813, 12.175, 15.736], [-4.149, 3.039, 15.76], [-6.735, 6.597, 15.758], [2.812, 8.296, 15.816], [-4.523, 10.76, 17.07], [-1.61, 10.33, 17.106], [-4.957, 7.905, 17.101], [1.064, 6.935, 17.14], [-2.049, 7.447, 17.126], [0.618, 4.041, 17.159], [-2.463, 4.393, 17.185], [-5.442, 4.828, 17.19], [1.471, 9.966, 17.211], [0.238, 0.964, 17.212], [2.843, 8.222, 18.437], [2.385, 5.256, 18.407], [-6.689, 6.625, 18.435], [-2.852, 12.116, 18.418], [-0.272, 8.66, 18.414], [-0.738, 5.725, 18.432], [-1.104, 2.676, 18.442], [-3.289, 9.123, 18.433], [-3.742, 6.146, 18.419], [-4.211, 3.033, 18.438], [1.486, 9.974, 19.845], [1.056, 6.979, 19.84], [0.624, 3.991, 19.846], [0.22, 0.94, 19.858], [-1.579, 10.404, 19.861], [-2.013, 7.411, 19.87], [-2.457, 4.364, 19.832], [-4.556, 10.853, 19.865], [-4.996, 7.862, 19.877], [-5.465, 4.808, 19.855], [2.834, 8.254, 21.268], [2.387, 5.267, 21.301], [-6.691, 6.568, 21.28], [-2.859, 12.159, 21.3], [-0.287, 8.72, 21.275], [-0.713, 5.691, 21.232], [-1.088, 2.641, 21.246], [-3.296, 9.15, 21.328], [-3.752, 6.091, 21.283], [-4.205, 3.047, 21.256]]}, "structure_relaxed_in_r2scan": {"lattice_angstrom": [[4.324, 8.647, 0.0], [-8.647, 4.324, 0.0], [2.139, 2.639, 38.298]], "species": ["Cu", "Cu", "Cu", "Cu", "Cu", "Cu", "Cu", "Cu", "Cu", "Cu", "Ti", "Ti", "Ti", "Ti", "Ti", "Ti", "Ti", "Ti", "Ti", "Ti", "Ti", "Ti", "Ti", "Ti", "Ti", "Ti", "Ti", "Ti", "Ti", "Ti", "Te", "Te", "Te", "Te", "Te", "Te", "Te", "Zn", "Zn", "Zn", "Zn", "Zn", "Te", "Te", "Te", "Te", "Te", "Zn", "Zn", "Zn", "Zn", "Zn", "Te", "Te", "Te", "Te", "Te", "Zn", "Zn", "Zn", "Zn", "Zn", "Te", "Te", "Te", "Te", "Te", "Zn", "Zn", "Zn", "Zn", "Zn", "Te", "Te", "Te", "Te", "Te", "Zn", "Zn", "Zn", "Zn", "Zn", "Te", "Te", "Te", "Te", "Te", "Zn", "Zn", "Zn", "Zn", "Zn", "Te", "Te", "Te", "Te", "Te", "Zn", "Zn", "Zn", "Zn", "Te", "Te", "Te", "Te", "Te", "Te", "Zn", "Ti", "Ti", "Ti", "Ti", "Ti", "Ti", "Ti", "Ti", "Ti", "Ti", "Ti", "Ti", "Ti", "Ti", "Ti", "Ti", "Ti", "Ti", "Ti", "Ti", "Cu", "Cu", "Cu", "Cu", "Cu", "Cu", "Cu", "Cu", "Cu", "Cu", "Cu", "Cu", "Cu", "Cu", "Cu", "Cu", "Cu", "Cu", "Cu", "Cu", "Ti", "Ti", "Ti", "Ti", "Ti", "Ti", "Ti", "Ti", "Ti", "Ti", "Cu", "Cu", "Cu", "Cu", "Cu", "Cu", "Cu", "Cu", "Cu", "Cu"], "cartesian_positions_angstrom": [[-0.245, 10.365, -15.831], [-0.639, 7.343, -15.804], [-1.499, 1.286, -15.804], [-1.07, 4.329, -15.786], [2.406, 6.939, -15.757], [-3.288, 10.81, -15.767], [-4.174, 4.78, -15.75], [-7.139, 5.204, -15.729], [-6.677, 8.22, -15.702], [-3.74, 7.812, -15.718], [-2.833, 2.974, -14.412], [0.654, 5.648, -14.326], [-2.388, 6.067, -14.376], [-1.915, 9.098, -14.355], [0.185, 2.566, -14.282], [-5.873, 3.432, -14.324], [1.077, 8.657, -14.302], [-4.574, 12.55, -14.218], [-5.438, 6.518, -14.171], [-4.964, 9.575, -14.181], [-1.201, 4.303, -12.663], [-4.069, 4.634, -12.676], [-0.682, 7.308, -12.567], [-3.485, 7.827, -12.568], [1.789, 3.93, -12.487], [-7.229, 5.116, -12.457], [-1.592, 1.355, -12.448], [-0.204, 10.335, -12.521], [2.253, 7.1, -12.382], [-3.022, 10.89, -12.394], [-5.304, 6.449, -11.091], [-4.937, 9.68, -10.927], [0.246, 5.378, -10.654], [-2.887, 3.344, -10.575], [-1.686, 8.76, -10.36], [2.296, 8.579, -9.965], [-6.854, 3.733, -9.955], [-4.598, 4.165, -8.59], [-3.961, 8.716, -8.548], [0.186, 8.717, -8.463], [4.246, 8.581, -8.3], [-0.071, 4.44, -8.25], [-0.006, 10.809, -6.86], [-4.301, 6.452, -7.092], [-4.323, 10.736, -6.815], [0.002, 2.195, -6.932], [-0.001, 6.608, -6.824], [2.162, 6.486, -5.35], [-2.162, 2.162, -5.35], [-2.162, 6.486, -5.35], [-2.162, 10.809, -5.35], [-6.486, 6.486, -5.35], [2.162, 8.647, -3.822], [-2.162, 4.324, -3.822], [-2.162, 8.647, -3.822], [-6.486, 4.324, -3.822], [-6.486, 8.647, -3.822], [-4.324, 8.647, -2.293], [0.0, 0.0, -2.293], [0.0, 4.324, -2.293], [0.0, 8.647, -2.293], [-4.324, 4.324, -2.293], [-4.324, 10.809, -0.764], [0.0, 2.162, -0.764], [0.0, 6.486, -0.764], [0.0, 10.809, -0.764], [-4.324, 6.486, -0.764], [-2.162, 6.486, 0.764], [-2.162, 10.809, 0.764], [-6.486, 6.486, 0.764], [2.162, 6.486, 0.764], [-2.162, 2.162, 0.764], [-2.162, 8.647, 2.293], [-6.486, 4.324, 2.293], [-6.486, 8.647, 2.293], [2.162, 8.647, 2.293], [-2.162, 4.324, 2.293], [0.0, 4.324, 3.822], [0.0, 8.647, 3.822], [-4.324, 4.324, 3.822], [-4.324, 8.647, 3.822], [-8.647, 4.324, 3.822], [0.0, 6.486, 5.35], [0.0, 10.809, 5.35], [-4.324, 6.486, 5.35], [-4.324, 10.809, 5.35], [0.0, 2.162, 5.35], [-6.484, 6.602, 6.936], [2.152, 6.351, 6.839], [-2.164, 2.209, 6.811], [-2.146, 6.592, 6.914], [-2.157, 10.701, 6.917], [2.065, 8.637, 8.205], [-6.293, 8.702, 8.514], [-2.327, 8.645, 8.5], [-2.133, 4.307, 8.408], [-6.465, 4.322, 8.467], [4.198, 8.623, 9.649], [0.111, 4.307, 9.804], [-0.07, 8.679, 9.779], [-4.26, 4.187, 9.955], [-0.167, 6.484, 11.4], [0.13, 10.706, 11.51], [-7.362, 6.856, 11.731], [-3.787, 5.798, 12.12], [3.1, 8.366, 12.054], [-3.283, 9.262, 12.281], [2.33, 5.335, 12.281], [-1.82, 7.255, 13.719], [-5.186, 7.727, 13.769], [-1.419, 10.504, 13.904], [1.527, 10.004, 13.919], [1.069, 7.019, 13.927], [0.463, 3.974, 13.972], [-5.528, 4.719, 13.972], [-2.432, 4.232, 13.981], [0.248, 1.027, 13.986], [-4.507, 11.016, 13.982], [-3.269, 9.061, 15.474], [2.35, 5.244, 15.629], [-0.253, 8.677, 15.651], [-3.726, 6.095, 15.623], [-0.711, 5.699, 15.698], [-1.132, 2.642, 15.756], [-2.813, 12.153, 15.75], [-4.134, 3.034, 15.747], [-6.745, 6.577, 15.743], [2.811, 8.3, 15.753], [-4.535, 10.798, 17.101], [-1.588, 10.351, 17.127], [-4.966, 7.864, 17.113], [1.069, 6.964, 17.144], [-2.035, 7.424, 17.125], [0.605, 4.003, 17.16], [-2.447, 4.396, 17.164], [-5.431, 4.822, 17.164], [1.468, 9.951, 17.198], [0.226, 0.937, 17.202], [2.837, 8.232, 18.423], [2.372, 5.245, 18.401], [-6.71, 6.593, 18.422], [-2.838, 12.125, 18.433], [-0.274, 8.666, 18.415], [-0.711, 5.712, 18.416], [-1.114, 2.658, 18.432], [-3.29, 9.128, 18.403], [-3.728, 6.122, 18.407], [-4.185, 3.04, 18.425], [1.488, 9.968, 19.838], [1.06, 6.976, 19.834], [0.615, 3.977, 19.832], [0.213, 0.937, 19.857], [-1.564, 10.405, 19.854], [-2.006, 7.404, 19.842], [-2.441, 4.365, 19.822], [-4.56, 10.852, 19.854], [-5.002, 7.847, 19.849], [-5.451, 4.806, 19.842], [2.825, 8.252, 21.266], [2.374, 5.254, 21.272], [-6.705, 6.559, 21.273], [-2.857, 12.149, 21.289], [-0.277, 8.696, 21.26], [-0.7, 5.698, 21.238], [-1.105, 2.645, 21.25], [-3.289, 9.138, 21.301], [-3.736, 6.103, 21.257], [-4.176, 3.045, 21.25]]}}], "notes_on_the_results": {"notes": ["in cells 1 and 2 the two interfaces together are rich in the semiconductor's anions, as the search could choose among a face's endings and add atoms; a real contact with fewer to draw on could have another barrier", "the search could add or remove atoms at the chemical potentials given, as if from a reservoir, and the interface energy includes what that gained; had the two crystals been their only source, with pure elements left over, the same cells would give 0.91 J/m², or less if those elements reacted in turn", "the calculated gap is 0.2 to 0.4 eV narrower than the measured one"]}, "run_times": ["structure search with the learned potential PET-MAD, 2 runs (66 to 168 atoms): 617 to 1,870 s each on 16 vCPUs (AMD EPYC).", "r²SCAN relaxation in our DFT code, 2 runs (66 to 168 atoms): 53 to 495 s each on 16 vCPUs (Intel Xeon).", "r²SCAN single point in our DFT code (66 atoms): 357 s on 16 vCPUs (Intel Xeon).", "r²SCAN single point in our DFT code (168 atoms): 261 s on 60 vCPUs (Intel Xeon)."]}